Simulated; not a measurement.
{"formula": "Sr6Au2NS", "space_group": "P2_1/c", "property": "orbital make-up of the electronic states", "method": {"name": "r²SCAN+rVV10, with Löwdin's projections of the states", "program": "our DFT code", "known_error": "In our tests on 61 crystals, our DFT code and VASP agreed within 0.05 eV on a centre and 1 point on a share nine times in ten, but another choice of orbitals often changes a share by 10 to 60% of itself, and typically moves a centre by 0.1 eV, or by 0.3 for an early metal's d and 0.7 for a metal's p."}, "notes": ["Our DFT code projects the states on free atoms' orbitals, made orthogonal by Löwdin's method, and our own script averages over energy, so counts and shares are approximate.", "A shell's centre is the mean energy of the middle 80% of its filled states, over all its element's atoms, and its marks are the means around their 10% and 90% points. Its count includes its share of the bonds, so a formally empty shell has one too.", "What a shell has below the lowest energy that is counted, as in the 2s bands of N, O and F, is left out, so its count can be short.", "Energies are from the Fermi level, and states are counted down to −12 eV. A shell may have gaps between its marks, so its centre is a mean and needn't be a level. Weight in a distant band can pull a mark far out, and the centre too.", "Densities of states are of both spins, and are converged to about 5%, except beside narrow peaks and in dips. Those at the Fermi level are averaged over about 0.1 eV, so beside a steep edge they take in its tail.", "The rest of the states lies in shells that aren't named, such as most elements' outer s, or in no orbital, as between the atoms. Most metals' empty p shells aren't projected on, so their neighbours' counts and shares take in part of that weight.", "The empty d shell of Sr is projected on for the shares, and not for the counts.", "The d shell of Sr is wide enough to take in part of the neighbours' states, so its weight at the Fermi level can be too high.", "These states are calculated without spin–orbit coupling, which would split Au 5d."], "structure": {"cell": {"a": 7.248, "b": 7.848, "c": 12.705, "beta": 123.99}, "sites": [["Sr", "4e", 0.1288, 0.0283, 0.2343], ["Sr", "4e", 0.2258, 0.7109, 0.0545], ["Sr", "4e", 0.3467, 0.1783, 0.0514], ["Au", "4e", 0.2871, 0.0854, 0.7505], ["N", "2a", 0, 0, 0], ["S", "2d", 0.5, 0, 0.5]], "relaxed_in": "r²SCAN+rVV10", "starting_structure": "a calculated one from the Alexandria database"}, "values": {"filled_shells": {"Au 5d": {"electrons_per_atom": 9.9, "centre_eV": -4.51, "lower_mark_eV": -4.6, "upper_mark_eV": -4.4}, "N 2p": {"electrons_per_atom": 4.9, "centre_eV": -1.9, "lower_mark_eV": -2.1, "upper_mark_eV": -1.3}, "S 3p": {"electrons_per_atom": 5.4, "centre_eV": -3.68, "lower_mark_eV": -4.3, "upper_mark_eV": -2.8}}, "states_at_the_fermi_level_per_eV_per_atom": 0.63, "mean_states_per_eV_per_atom_in_ranges_from_the_fermi_level": {"−1.5 to 0 eV": 0.33, "−0.3 to 0 eV": 0.66, "0 to 0.3 eV": 0.51, "0 to 1.5 eV": 0.52}, "shares_at_the_fermi_level_percent": {"Sr 4d": 61, "N 2p": 5, "S 3p": 2, "Au 5d": 1, "the rest": 31}, "states_at_the_fermi_level_per_eV_per_atom_of_its_element": {"Sr 4d": 0.64, "Au 5d": 0.032, "N 2p": 0.31, "S 3p": 0.14}}, "ground_state": {"method": "r²SCAN+rVV10", "program": "our DFT code", "energy_above_hull_meV_per_atom": 95, "magnetic_order": "none"}, "notes_on_the_results": {"notes": ["Within 1.5 eV of the Fermi level the density of states, per eV and atom and averaged over about 0.1 eV, is highest (0.84) at +0.75 eV. It stays above half of that from −0.58 to +1.08 eV. Unaveraged, it is under 0.002, as in a gap or a very light band, from about −1.67 to −1.37 eV."]}, "run_times": {"this_property": ["Our DFT code, r²SCAN+rVV10 single point with density of states, 2 runs (20 atoms, 100 k-points, 567-point k-mesh for the density of states): 2.2 to 2.5 min each on 16 vCPUs (Intel Xeon).", "Of these, the runs added for the analysis of the shells (methods run: r²SCAN+rVV10) used 35 vCPU-minutes.", "Of these, the runs added for the analysis of the Fermi level (methods run: r²SCAN+rVV10) used 40 vCPU-minutes.", "A calculation may also rest on runs that weren't added for it."]}}